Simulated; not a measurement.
{"formula": "BiB3O6", "space_group": "Pca2_1", "property": "Seebeck coefficient against doping and temperature", "of": {"carriers": "holes"}, "method": {"name": "Boltzmann equation at a constant relaxation time, on HSE06's bands with spin–orbit coupling, as our own script fitted them to its levels and r²SCAN's", "program": "The DFT code and BoltzTraP2 26.3.1", "known_error": "In our only tests with gaps over 1 eV in r²SCAN, on three oxides and TiCoSb, whose gaps reach 2.2 eV, it fell short of all 14 measured coefficients, typically by a third. Our checks add no k-points between the lines that a note describes, so a value can occasionally be off by several times what they show, above all where many bands cross near an edge, as in a supercell."}, "notes": ["Each mass is that of one parabolic band with as many holes and the same conductivity or Seebeck coefficient.", "While one sign of carrier conducts, the coefficient depends on how the relaxation time changes with energy, and not on its length. The second set of values has scattering in proportion to the density of states, which in doped crystals missed measurements by more, nearly always falling short, and sometimes had the wrong sign.", "Doping only moves the Fermi level in the static crystal's bands, which is crude at 10²¹ per cm³. Phonon drag and polarons are left out, and whether the crystal can be so doped or so heated isn't calculated.", "The remaining notes are on the crystal's structure and ground state.", "With spin–orbit coupling a gap in r²SCAN is usually too narrow, so it needn't be nearer the real one than the gap without."], "caution": "Some of these results are doubtful; see the notes after them.", "values": {"net_doping_per_cm3": [1e+18, 1e+19, 1e+20, 1e+21], "seebeck_coefficient_microvolt_per_K": {"300 K": [687, 489, 293, 116], "600 K": [770, 571, 374, 183], "900 K": [808, 609, 411, 215]}, "seebeck_coefficient_with_scattering_by_density_of_states_microvolt_per_K": {"300 K": [624, 426, 232, 77], "600 K": [732, 534, 338, 161], "900 K": [788, 589, 392, 203]}, "seebeck_coefficient_by_axis_microvolt_per_K": {"a": {"300 K": [700, 503, 314, 147], "600 K": [806, 608, 410, 219], "900 K": [845, 647, null, null]}, "b": {"300 K": [710, 512, 315, 134], "600 K": [781, 582, 384, 189], "900 K": [808, 610, 412, 212]}, "c": {"300 K": [672, 474, 279, 101], "600 K": [759, 561, 364, 176], "900 K": [806, 608, 410, 216]}}, "conductivity_over_relaxation_time_1e18_per_ohm_m_s": {"300 K": [0.016, 0.15, 1.5, 12], "600 K": [0.012, 0.12, 1.1, 10], "900 K": [0.0098, 0.098, 0.98, 9.2]}, "conductivity_over_relaxation_time_by_axis_1e18_per_ohm_m_s": {"a": {"300 K": [0.00065, 0.0065, 0.063, 0.61], "600 K": [0.00061, 0.0061, 0.061, 0.6], "900 K": [0.00061, 0.0061, null, null]}, "b": {"300 K": [0.018, 0.18, 1.8, 16], "600 K": [0.015, 0.15, 1.5, 14], "900 K": [0.013, 0.13, 1.3, 13]}, "c": {"300 K": [0.028, 0.28, 2.7, 20], "600 K": [0.019, 0.19, 1.9, 16], "900 K": [0.016, 0.16, 1.5, 14]}}, "fermi_level_below_the_valence_band_top_eV": {"300 K": [-0.14, -0.08, -0.02, 0.06], "600 K": [-0.35, -0.23, -0.11, 0.03], "900 K": [-0.57, -0.39, -0.21, -0.02]}, "conductivity_mass_in_electron_masses": {"300 K": [1.8, 1.8, 1.9, 2.3], "600 K": [2.4, 2.4, 2.5, 2.7], "900 K": [2.9, 2.9, 2.9, 3.1]}, "seebeck_mass_in_electron_masses": {"300 K": [4.5, 4.5, 4.5, 4.3], "600 K": [4.2, 4.2, 4.2, 4.1], "900 K": [3.8, 3.8, 3.8, 3.6]}, "highest_power_factor_over_relaxation_time_1e10_W_per_m_K2_s": {"300 K": 19, "600 K": 35, "900 K": 43}, "doping_at_that_power_factor_per_cm3": {"300 K": 5e+20, "600 K": 1e+21, "900 K": 1e+21}, "seebeck_coefficient_at_that_power_factor_microvolt_per_K": {"300 K": 168, "600 K": 183, "900 K": 215}, "gap_of_these_bands_eV": 4.29}, "structure": {"cell": {"a": 18.464, "b": 4.461, "c": 4.288}, "sites": [["Bi", "4a", 0.1622, 0.1548, 0], ["B", "4a", 0.0016, 0.8245, 0.0808], ["B", "4a", 0.0723, 0.6717, 0.5529], ["B", "4a", 0.2128, 0.634, 0.5298], ["O", "4a", 0.0181, 0.8722, 0.7263], ["O", "4a", 0.0602, 0.3617, 0.628], ["O", "4a", 0.0679, 0.7365, 0.2231], ["O", "4a", 0.1458, 0.7572, 0.6621], ["O", "4a", 0.2116, 0.3093, 0.5374], ["O", "4a", 0.2244, 0.7466, 0.2114]], "relaxed_in": "r²SCAN", "starting_structure": "a calculated one from the Materials Project"}, "ground_state": {"method": "r²SCAN", "program": "dft", "energy_above_hull_meV_per_atom": 0, "magnetic_order": "none"}, "notes_on_the_results": {"notes": ["The bands are r²SCAN's, corrected by a fit to HSE06's own levels at 38 k-points. Near the edges the fit misses a point that is left out of it by about 3 meV, on average.", "The bands have a gap of 4.29 eV, against a gap of 3.46 eV in r²SCAN with spin–orbit coupling.", "The sums count the calculated bands' states within 1.2 eV of the band edges, with BoltzTraP2's limit on the Fermi function's argument (fd._FD_XMAX) set to 60. For the second set, our script finds the mean squared velocity at each energy in bins of 0.005 meV, on up to eight randomly shifted k-meshes.", "BoltzTraP2 interpolated the bands from 1,215 k-points that symmetry leaves distinct, and misses further points near the edges by about 1 meV. The crystal's lattice planes lie up to 18.5 Å apart, so each k-point near a band edge was put on a line of 16 across the zone, at right angles to those planes. As a check, the sums were repeated with lines of half as many, and with a Fourier series that is smoother from one line to the next, each time with other random shifts. That changes the given tables of Seebeck coefficients and conductivities by 5% or less, with a coefficient's size taken as at least 86 μV/K and at most 500. Any that it changes by over 5%, or doesn't give, is null, as is an axis's coefficient wherever its conductivity is. So is any mass or power factor that rests on one, or itself changes by over 10%, or whose best doping isn't settled.", "The values without an axis are for grains of all orientations side by side. It can conduct under 5% as well along a as it does at best, so the coefficient there is of little use.", "The highest power factor is sought among the dopings of 10¹⁷ to 10²¹ per cm³ that give the coefficient the carriers' own sign, and leave the Fermi level within 0.5 eV of the gap. At 600 and 900 K it is still rising at one of those limits.", "The remaining notes are on the crystal's structure and ground state.", "Without spin–orbit coupling, a wide gap in r²SCAN of an oxide of Bi is typically within about 10% of the measured edge of absorption."]}, "run_times": {"this_property": ["r²SCAN+SOC single point with band energies, 9 runs (40 atoms, 30 k-points): from 27 s (bands at 4 k-points) to 77 s (bands at 45 k-points) on 16 vCPUs (AMD EPYC), summing to 8.8 min.", "Gaussian-process model of a hybrid's correction to the bands, 3 runs: 2 to 3 s each on 4 vCPUs (AMD EPYC), summing to 7 s.", "HSE06+SOC single point with band energies, 5 runs (40 atoms, 18 k-points, bands at 6 k-points, light settings): 2.3 to 2.5 min each on 32 vCPUs (AMD EPYC), summing to 12 min.", "r²SCAN+SOC single point with band energies, 15 runs (40 atoms, 30 k-points): from 85 s (bands at 66 k-points) to 5.7 min (bands at 65 k-points) on 16 vCPUs (Intel Xeon), summing to 50 min.", "BoltzTraP2, band interpolation and Boltzmann transport, 3 runs (40 atoms, 28 bands): from 30 s (675 irreducible k-points) to 1.7 min (1,215 irreducible k-points) on 4 vCPUs (AMD EPYC), summing to 3.5 min.", "Together these used 22 vCPU-hours."]}}